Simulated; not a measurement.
{"formula": "Sr2Cu2FeAlO7", "space_group": "Ima2", "property": "relaxed structure and formation energy", "method": {"name": "r²SCAN+U (U = 2.5 eV on Fe)", "program": "dft", "known_error": "On oxides and halides with a U in our tests, it missed measured formation enthalpies by 0.03 eV per atom and volumes by 1% on average. Its competing phases and elements may have used any of our builds. Put on one zero, their energies agreed within 0.13 meV per atom in nine of ten, but about one magnetic run in fifty ended in another state."}, "notes": ["A learned potential took the relaxation's first steps, and DFT finished it. No distortion of lower symmetry was looked for, except any that an order of spins or orbitals brings, so the crystal may be unstable against one.", "The hull is built from a list of measured and predicted phases of these elements, in the same method. Most of those were relaxed by a learned potential and then loosely by DFT, which in a few left the potential's cell as it was.", "The energies of the metals with a U, and of O₂, F₂ and Cl₂, each have a shift that is fitted to measured formation enthalpies.", "A label such as O1 counts that element's sites, in the structure's order.", "r²SCAN binds monovalent Cu in oxides too weakly against divalent Cu and the metal, by about 0.1 eV for each Cu atom in our test against measurement. So it makes Cu₂O unstable against CuO and Cu, though the real one is stable.", "r²SCAN+U can choose the wrong magnetic order, or give one to a crystal that really has none."], "caution": "Some of these results are doubtful; see the notes after them.", "values": {"formation_energy_eV_per_atom": -2.174, "energy_above_hull_meV_per_atom": 85, "band_gap_eV": 1.39, "gap_is_direct": true, "least_direct_gap_eV": 1.39, "density_g_per_cm3": 5.14, "volume_Å3_per_atom": 12.36, "magnetic_order": "antiferromagnetic", "kind_of_order_is_decided_in_this_method": true, "net_moment_μB_per_formula_unit": 0.0, "dimensions_of_bonding": 3, "is_polar": true, "nearest_neighbours_Å": {"Al–O": 1.82, "Fe–O": 1.88, "Cu–O": 1.95, "Sr–O": 2.46}, "neighbours": {"Sr": "7 O at 2.46 to 2.94 Å [1 more O at 3.19 Å]", "Cu": "5 O (3 at 1.95, 1 at 1.96 and 1 at 2.59 Å) and 1 Cu at 2.71 Å", "Fe": "4 O (2 at 1.88, 1 at 1.90 and 1 at 1.91 Å) [FeO₄, with angles of 100, 102, 106 and 143°]", "Al": "4 O at 1.82 Å [AlO₄ tetrahedron, angles 94 to 119°]", "O1": "2 Fe at 1.90 and 1.91 Å (120° apart) and 2 Sr at 2.46 Å", "O2 and O3": "1 Al at 1.82 Å, 2 Cu at 1.95 to 1.96 Å and 1 Sr at 2.53 to 2.54 Å", "O4": "1 Fe at 1.88 Å, 4 Sr at 2.51 to 2.94 Å and 1 Cu at 2.59 Å"}, "shortest_distances_of_other_pairs_Å": {"Cu–Al": 2.96, "Fe–Fe": 3.29, "Sr–Cu": 3.3, "Sr–Fe": 3.34, "Sr–Al": 3.4, "Sr–Sr": 3.66, "Al–Al": 3.75}, "lowest_mixture_of_other_formulas": [{"formula": "Sr2Fe2O5", "space_group": "Ima2", "share_of_atoms": 0.346, "formation_energy_eV_per_atom": -2.415}, {"formula": "SrAl2O4", "space_group": "P2_1", "share_of_atoms": 0.269, "formation_energy_eV_per_atom": -3.408, "structure_is_from": "the Materials Project"}, {"formula": "CuO", "space_group": "C2/c", "share_of_atoms": 0.231, "formation_energy_eV_per_atom": -0.845, "structure_is_from": "the Materials Project"}, {"formula": "SrCuO2", "space_group": "Cmcm", "share_of_atoms": 0.154, "formation_energy_eV_per_atom": -2.015, "structure_is_from": "the Materials Project"}], "energy_above_that_mixture_meV_per_atom": 85}, "structure": {"cell": {"a": 22.893, "b": 5.332, "c": 5.263}, "sites": [["Sr", "8c", 0.1483, 0.0117, 0], ["Cu", "8c", 0.0592, 0.5008, 0.0071], ["Fe", "4b", 0.25, 0.5648, 0.9555], ["Al", "4a", 0, 0, 0.0062], ["O", "4b", 0.25, 0.606, 0.5963], ["O", "8c", 0.0536, 0.1788, 0.1859], ["O", "8c", 0.0545, 0.6775, 0.3302], ["O", "8c", 0.1721, 0.0293, 0.5167]], "relaxed_in": "r²SCAN+U (U = 2.5 eV on Fe)", "before_relaxation": {"source": "a calculated one from the Materials Project", "space_group": "C2", "cell": {"a": 23.808, "b": 5.309, "c": 5.407, "beta": 103.09}, "sites": [["Sr", "4c", 0.1488, 0, 0.1354], ["Sr", "4c", 0.1488, 0.5006, 0.6638], ["Cu", "4c", 0.0583, 0.003, 0.5579], ["Cu", "4c", 0.0584, 0.5015, 0.0611], ["Fe", "4c", 0.25, 0.4599, 0.316], ["Al", "2a", 0, 0.9969, 0], ["Al", "2b", 0, 0.5012, 0.5], ["O", "4c", 0.0529, 0.1816, 0.8752], ["O", "4c", 0.0529, 0.6829, 0.7339], ["O", "4c", 0.0552, 0.3283, 0.381], ["O", "4c", 0.0552, 0.8271, 0.2326], ["O", "4c", 0.1728, 0.0222, 0.7062], ["O", "4c", 0.1729, 0.5222, 0.1402], ["O", "4c", 0.25, 0.093, 0.3492]]}}, "notes_on_the_results": {"notes": ["The crystal's relaxation began in space group C2 with 26 atoms in the primitive cell, and ended within 0.03 Å of the higher symmetry of space group Ima2.", "Through its 7 O, Sr shares edges with 4 Sr, 4 Cu, 2 Fe and 1 Al, and corners with 5 Sr and 2 Fe. Through its 5 O, Cu shares edges with 4 Sr, and corners with 4 Cu (Cu–O–Cu 147°), 1 Fe and 4 Al. Through its 4 O, Fe shares edges with 4 Sr, and corners with 4 Sr, 2 Cu and 2 Fe (Fe–O–Fe 120°). Through its 4 O, Al shares edges with 2 Sr, and corners with 8 Cu.", "The formation energy is relative to fcc Sr (ferromagnetic in r²SCAN, unlike the real metal; the moments lower that metal by about 8 meV per Sr atom), fcc Cu, Fe's fitted energy, fcc Al and O₂'s fitted energy.", "No other structure of this formula was found to lie lower.", "Occupations of the d shells' natural orbitals, out of 1 for each spin, with U = 2.5 eV on Fe: Fe, majority 1.00, 0.99 × 3, 0.98 and minority 0.27, 0.21 × 2, 0.15, 0.12.", "The band gap is direct, at the zone-boundary point k = (0, 0.5, 0.5). The conduction bands are as low at a point near k = (0.92, 0.43, 0.43), to within 0.01 eV. Here k is in the reciprocal axes of the conventional cell.", "The crystal has moments on Cu, which has no U, and in our tests on such compounds the gap in r²SCAN+U was typically a third of HSE06's."]}, "run_times": {"relaxation_and_ground_state": ["The learned potential PET-OMat, first guess at the structure, which DFT may not use (26 atoms): 12 s on 4 vCPUs (AMD EPYC).", "r²SCAN+U single point, 26 runs (spin-polarised): from 13 s (26 atoms, 35 k-points, light settings) to 58 s (26 atoms, 147 k-points) on 16 vCPUs, summing to 12 min.", "r²SCAN+U single point (26 atoms, 35 k-points, light settings): 21 s on 4 vCPUs (AMD EPYC).", "r²SCAN+U search for the lowest filling of the orbitals (26 atoms, 9 k-points, spin-polarised, light settings): 4.0 min on 4 vCPUs (AMD EPYC).", "r²SCAN+U relaxation, 2 runs (26 atoms, 35 k-points, spin-polarised): 27 s (5 steps) and 57 s (7 steps) on 16 vCPUs (AMD EPYC).", "r²SCAN+U single point with band energies, 4 runs (26 atoms, 147 k-points, spin-polarised): from 58 s (bands at 32 k-points) to 81 s (bands at 84 k-points) on 16 vCPUs (AMD EPYC), summing to 4.7 min.", "Together these used 5.0 vCPU-hours."]}}